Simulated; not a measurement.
{"material": "amorphous Al₀.₉Y₀.₁O₁.₅ on monolayer MoS₂", "family": "amorphous insulators on monolayer channels", "design": {"channel": "MoS2", "host": "Al", "guest": "Y", "share": 0.1, "nitrogen": 0}, "what": "one periodic stack of amorphous Al₀.₉Y₀.₁O₁.₅ and monolayer MoS₂, with two interfaces", "formula": "Al47Mo12Y5H8O82S24", "method": "A stack is periodic, with one perfect trigonal prismatic sheet of 12 formula units between the two faces of a film of the insulator. The film was melted and quenched alone by the learned potential PET-MAD, with every mass set to 25 u, and four hydrogens on each face, which extra anions balance (two H₂O in an oxide). Restraints kept it within 21 Å, the anions apart, and each hydrogen on an anion near its face. That potential, with D3's dispersion, laid the sheet on the film and set the stack's height. Then r²SCAN+rVV10 relaxed its atoms for up to about eight steps at Γ, and r²SCAN at one other k-point lined up the sheet and the film's middle by the potentials at their atoms. The insulator's edges are medians over 6 cells of the glass alone, which PET-MAD quenched and r²SCAN relaxed. They are from PBE0 with 1/ε∞ of exact exchange, in one snapshot of PET-MAD's zero-point and 300 K vibrations. The sheet is cut from the 2H crystal, as r²SCAN+rVV10 relaxes that. Its edges are the free sheet's in HSE06, each moved as spin–orbit coupling moves r²SCAN's. The code is our DFT code, but for the crystal, the spin–orbit shifts and the glass's ε∞, which are VASP's.", "check_against_measurements": {"summary": "This method failed its check, against 20 barriers for holes by photoemission on MoS₂ and WS₂ of one or more layers. A change of insulator was 1.31 eV off (root mean square), where 0.5 was allowed and predicting no change gives 1.28. The values were 1.0 eV off, and the worst, one each of TiO₂ and ZnO, 2.5 eV. Three changes of channel on silica were 0.95 eV off, against 0.57. Six conduction edges by internal photoemission were from 0.4 eV too low to 1.4 eV too high. These figures are from before hydrogen was tethered to the anions in the melt. The channel's gap, which the barrier for electrons subtracts, is unchecked, as are the density, the permittivity and the bonds.", "properties": {}}, "caveats": ["The barriers rest on the dipoles of the film's faces, which the potential and the assumed amount of hydrogen set, and the standard errors leave that out. The potential feels no long-range field, and nothing keeps a film unpolarised. So a stack's barriers are for the film's middle, between faces whose own can differ by 2 eV. An insulator that is grown on a sheet may meet it quite differently, and its screening of the sheet's gap isn't included.", "A stack has a gap if r²SCAN gives it over 0.3 eV at its one k-point. The others are averaged in, and the mean is unsound if they are the majority.", "By our own rule, a cell is partly crystallised if its cations' strongest Bragg peak is over half a perfect crystal's. Glassy ones have 0.15 to 0.4 of it, and some lie between.", "The hybrid's gaps of these glasses can miss those of real films by about 2 eV either way. Silica's is 9.9 eV against a measured 8.9 (Afanas'ev and Stesmans, 2000).", "The quick quench leaves defects in some films, such as molecules of water, or silicon with under four anions."], "against_photoemission": "This very pair wasn't compared. In the check's Al₂O₃ on monolayer MoS₂, the insulator's conduction edge over the channel's valence edge is 0.31 eV above one group's measured value, and the barrier for holes is 0.61 eV below one group's measured value. In the check's Al₂O₃ on multilayer MoS₂, the barrier for holes is within 0.1 eV of the median of 2 series of measurements (whose values span 0.0 eV). This design may miss by another amount.", "this_stack": {"electron_barrier_ev": 2.751, "hole_barrier_ev": 2.206, "r2scan_gap_at_one_k_point_ev": 1.555}, "mean_of_all_stacks": {"electron_barrier_ev": 2.237, "hole_barrier_ev": 2.722, "percent_with_a_gap": 100.0}, "partly_crystallised": false, "strongest_bragg_peak_of_the_cations": 0.261, "closest_pair_across_without_hydrogen": {"atoms": "S–O", "angstrom": 3.03}, "hydrogens_on_no_anion": 0, "oxygens_with_two_or_more_hydrogens": 0, "quench_ps": 13.8, "structure_from_learned_potential": {"lattice_angstrom": [[11.0, 0.0, 0.0], [-5.5, 9.526, 0.0], [0.0, 0.0, 26.261]], "sites_fractional": [["Mo", 0.1729, 0.6523, 0.0569], ["S", 0.8384, 0.3189, 0.9997], ["S", 0.839, 0.3181, 0.117], ["Mo", 0.3393, 0.9849, 0.0563], ["S", 0.0045, 0.6503, 0.9981], ["S", 0.0067, 0.6539, 0.1162], ["Mo", 0.173, 0.152, 0.056], ["S", 0.8382, 0.8187, 0.9977], ["S", 0.8401, 0.8197, 0.116], ["Mo", 0.3394, 0.4856, 0.0571], ["S", 0.0054, 0.1529, 0.9976], ["S", 0.0077, 0.1519, 0.1157], ["Mo", 0.5059, 0.819, 0.0569], ["S", 0.173, 0.4853, 0.9981], ["S", 0.1735, 0.4866, 0.1163], ["Mo", 0.5062, 0.3187, 0.0573], ["S", 0.1723, 0.9847, 0.9968], ["S", 0.1717, 0.9842, 0.1144], ["Mo", 0.6722, 0.652, 0.0573], ["S", 0.3408, 0.3201, 0.9977], ["S", 0.3392, 0.3187, 0.1157], ["Mo", 0.8388, 0.9857, 0.057], ["S", 0.5055, 0.6516, 0.9979], ["S", 0.5055, 0.6527, 0.1163], ["Mo", 0.6711, 0.1514, 0.0575], ["S", 0.339, 0.818, 0.9973], ["S", 0.34, 0.8197, 0.116], ["Mo", 0.8386, 0.4858, 0.0581], ["S", 0.5065, 0.1529, 0.9979], ["S", 0.5045, 0.1513, 0.1163], ["Mo", 0.0051, 0.8181, 0.0562], ["S", 0.6729, 0.4854, 0.9984], ["S", 0.6716, 0.4858, 0.117], ["Mo", 0.0069, 0.3192, 0.0576], ["S", 0.6722, 0.9864, 0.9979], ["S", 0.6722, 0.9859, 0.1162], ["O", 0.5868, 0.3762, 0.2778], ["O", 0.4498, 0.0096, 0.6277], ["Al", 0.0338, 0.1046, 0.2376], ["O", 0.2007, 0.0143, 0.6712], ["Al", 0.4254, 0.1446, 0.4271], ["O", 0.9095, 0.0182, 0.7741], ["O", 0.6394, 0.2435, 0.6802], ["O", 0.4433, 0.7135, 0.3957], ["O", 0.3718, 0.3514, 0.3078], ["Al", 0.1016, 0.8311, 0.6582], ["O", 0.0441, 0.536, 0.4178], ["O", 0.9856, 0.0532, 0.68], ["O", 0.4106, 0.9836, 0.405], ["Al", 0.6642, 0.445, 0.3849], ["Al", 0.3709, 0.6961, 0.3298], ["O", 0.3768, 0.754, 0.5782], ["Al", 0.6706, 0.3712, 0.5005], ["O", 0.2705, 0.5025, 0.6406], ["O", 0.8845, 0.1104, 0.2224], ["Al", 0.8796, 0.7917, 0.2969], ["Al", 0.117, 0.1515, 0.5329], ["Al", 0.8184, 0.0716, 0.5946], ["O", 0.6805, 0.0302, 0.5522], ["O", 0.1989, 0.1295, 0.2149], ["O", 0.5347, 0.4142, 0.6405], ["O", 0.991, 0.7601, 0.4365], ["O", 0.8592, 0.23, 0.6245], ["Al", 0.0636, 0.8517, 0.5347], ["Al", 0.5229, 0.5604, 0.5179], ["Al", 0.2968, 0.0878, 0.7311], ["Al", 0.5519, 0.8599, 0.5419], ["O", 0.1672, 0.2885, 0.3873], ["O", 0.2559, 0.9151, 0.5322], ["O", 0.0847, 0.4679, 0.5763], ["Al", 0.9694, 0.3786, 0.7629], ["O", 0.682, 0.8427, 0.2193], ["Al", 0.4286, 0.501, 0.6356], ["Al", 0.5643, 0.3471, 0.7006], ["O", 0.5237, 0.8764, 0.3094], ["Y", 0.0314, 0.5585, 0.334], ["O", 0.8531, 0.4738, 0.6118], ["O", 0.9548, 0.4982, 0.7243], ["O", 0.2906, 0.0585, 0.3064], ["Al", 0.3602, 0.8244, 0.6384], ["O", 0.962, 0.4109, 0.8912], ["O", 0.9927, 0.7464, 0.3259], ["Al", 0.2169, 0.3478, 0.3256], ["O", 0.6547, 0.9913, 0.4002], ["Al", 0.737, 0.2814, 0.623], ["O", 0.9797, 0.7707, 0.711], ["O", 0.7603, 0.6537, 0.6179], ["O", 0.4112, 0.0229, 0.7348], ["O", 0.2248, 0.5115, 0.3355], ["O", 0.7965, 0.4532, 0.3468], ["O", 0.9952, 0.8903, 0.8524], ["Al", 0.4859, 0.8833, 0.4245], ["O", 0.1373, 0.0244, 0.7682], ["O", 0.2535, 0.5959, 0.5049], ["Al", 0.542, 0.0402, 0.6943], ["O", 0.7287, 0.6492, 0.2638], ["O", 0.8584, 0.2377, 0.8002], ["Al", 0.7717, 0.7842, 0.5753], ["O", 0.6329, 0.4938, 0.5337], ["Al", 0.2687, 0.5469, 0.5705], ["Al", 0.7242, 0.3422, 0.2943], ["O", 0.7712, 0.8108, 0.7142], ["O", 0.6331, 0.292, 0.5737], ["O", 0.4638, 0.5341, 0.4559], ["O", 0.0074, 0.9406, 0.261], ["Al", 0.1302, 0.1514, 0.43], ["O", 0.8553, 0.4291, 0.5052], ["Al", 0.9884, 0.2935, 0.8476], ["O", 0.089, 0.4715, 0.8126], ["O", 0.0731, 0.9995, 0.4958], ["O", 0.7135, 0.0364, 0.7025], ["O", 0.015, 0.2963, 0.7166], ["O", 0.5105, 0.215, 0.485], ["Al", 0.9341, 0.5784, 0.4553], ["Al", 0.8906, 0.1167, 0.7244], ["Al", 0.6254, 0.8098, 0.2812], ["O", 0.5495, 0.6506, 0.6688], ["Al", 0.5433, 0.5119, 0.2971], ["Al", 0.6829, 0.4762, 0.596], ["O", 0.6065, 0.5597, 0.3625], ["O", 0.3975, 0.4928, 0.5667], ["Al", 0.9071, 0.8577, 0.4569], ["Al", 0.894, 0.6065, 0.7435], ["O", 0.2101, 0.8548, 0.2235], ["Al", 0.4447, 0.2277, 0.3146], ["O", 0.2364, 0.1624, 0.5811], ["O", 0.4825, 0.6373, 0.2915], ["O", 0.0591, 0.6785, 0.5245], ["O", 0.7328, 0.8018, 0.428], ["Al", 0.7977, 0.9625, 0.3803], ["O", 0.7703, 0.8511, 0.3256], ["Y", 0.1813, 0.8901, 0.3733], ["Al", 0.2699, 0.7634, 0.5198], ["O", 0.0802, 0.243, 0.2833], ["Al", 0.9635, 0.9284, 0.7292], ["O", 0.8073, 0.1052, 0.3289], ["Al", 0.0435, 0.5728, 0.8517], ["O", 0.714, 0.522, 0.7207], ["Al", 0.7065, 0.6523, 0.6822], ["Al", 0.6238, 0.0441, 0.3374], ["O", 0.4483, 0.8562, 0.4892], ["Al", 0.5721, 0.6556, 0.4097], ["O", 0.1492, 0.7165, 0.887], ["O", 0.9597, 0.0118, 0.4117], ["Al", 0.9647, 0.5124, 0.5559], ["Al", 0.0415, 0.0509, 0.8198], ["O", 0.985, 0.0971, 0.5787], ["O", 0.1778, 0.728, 0.6489], ["O", 0.8859, 0.3609, 0.2742], ["Al", 0.6466, 0.8507, 0.6811], ["O", 0.5916, 0.1676, 0.3088], ["O", 0.5119, 0.276, 0.3802], ["O", 0.9397, 0.6318, 0.8114], ["O", 0.7425, 0.8944, 0.619], ["O", 0.7383, 0.4885, 0.4442], ["O", 0.1521, 0.268, 0.4831], ["O", 0.063, 0.1918, 0.8568], ["O", 0.2439, 0.7498, 0.3403], ["Y", 0.4077, 0.1165, 0.5661], ["O", 0.0357, 0.8752, 0.6023], ["O", 0.4042, 0.2704, 0.7284], ["Y", 0.0568, 0.4508, 0.6579], ["Y", 0.2184, 0.4784, 0.4344], ["Al", 0.0929, 0.0583, 0.6274], ["O", 0.2496, 0.0934, 0.4173], ["Al", 0.9022, 0.2109, 0.2768], ["O", 0.4824, 0.8446, 0.6836], ["O", 0.6139, 0.7393, 0.538], ["O", 0.8708, 0.785, 0.5223], ["Al", 0.1887, 0.9814, 0.2522], ["H", 0.7193, 0.6819, 0.2303], ["H", 0.1513, 0.7995, 0.1961], ["H", 0.2652, 0.197, 0.1911], ["H", 0.7516, 0.9413, 0.2126], ["H", 0.9473, 0.8758, 0.8844], ["H", 0.9538, 0.7223, 0.8262], ["H", 0.9189, 0.3921, 0.9246], ["H", 0.1546, 0.8049, 0.8798]]}, "structure_after_r2scan": {"lattice_angstrom": [[11.0, 0.0, 0.0], [-5.5, 9.526, 0.0], [0.0, 0.0, 26.261]], "sites_fractional": [["Mo", 0.1732, 0.6428, 0.0569], ["S", 0.8388, 0.3095, 0.9992], ["S", 0.8399, 0.3083, 0.1172], ["Mo", 0.3398, 0.9754, 0.0562], ["S", 0.0045, 0.6405, 0.9981], ["S", 0.0075, 0.6445, 0.1168], ["Mo", 0.1738, 0.1427, 0.0554], ["S", 0.839, 0.8094, 0.9972], ["S", 0.8407, 0.8101, 0.1163], ["Mo", 0.3402, 0.4768, 0.0564], ["S", 0.006, 0.1433, 0.9968], ["S", 0.0094, 0.1426, 0.1154], ["Mo", 0.5069, 0.8095, 0.0568], ["S", 0.1727, 0.4763, 0.9972], ["S", 0.1741, 0.4765, 0.1164], ["Mo", 0.507, 0.3095, 0.0568], ["S", 0.173, 0.9747, 0.9962], ["S", 0.173, 0.976, 0.1146], ["Mo", 0.6729, 0.6429, 0.0571], ["S", 0.3416, 0.3106, 0.9967], ["S", 0.3396, 0.3097, 0.1154], ["Mo", 0.84, 0.9767, 0.0568], ["S", 0.5072, 0.6433, 0.9972], ["S", 0.506, 0.6427, 0.1165], ["Mo", 0.6722, 0.1419, 0.0573], ["S", 0.3398, 0.8083, 0.9971], ["S", 0.3406, 0.8098, 0.1161], ["Mo", 0.8394, 0.4764, 0.0582], ["S", 0.5071, 0.1429, 0.9973], ["S", 0.5049, 0.1416, 0.1165], ["Mo", 0.0061, 0.809, 0.0562], ["S", 0.6743, 0.4766, 0.9979], ["S", 0.6719, 0.476, 0.1171], ["Mo", 0.0074, 0.3096, 0.0572], ["S", 0.6732, 0.9766, 0.9974], ["S", 0.6732, 0.9761, 0.1163], ["O", 0.587, 0.3795, 0.2773], ["O", 0.4502, 0.0138, 0.6281], ["Al", 0.0349, 0.1078, 0.2385], ["O", 0.2011, 0.0159, 0.6719], ["Al", 0.4265, 0.1491, 0.4273], ["O", 0.9069, 0.0133, 0.7756], ["O", 0.6397, 0.2467, 0.6798], ["O", 0.4466, 0.7196, 0.3953], ["O", 0.3713, 0.3541, 0.3067], ["Al", 0.1017, 0.8338, 0.6581], ["O", 0.0448, 0.5421, 0.4178], ["O", 0.9854, 0.0552, 0.681], ["O", 0.4118, 0.988, 0.4051], ["Al", 0.6643, 0.4493, 0.3846], ["Al", 0.3718, 0.7003, 0.3299], ["O", 0.3779, 0.7594, 0.5778], ["Al", 0.6714, 0.377, 0.5002], ["O", 0.271, 0.5069, 0.6393], ["O", 0.8877, 0.1153, 0.2212], ["Al", 0.8789, 0.7939, 0.297], ["Al", 0.1175, 0.1584, 0.5341], ["Al", 0.8192, 0.0757, 0.5963], ["O", 0.6819, 0.0359, 0.5536], ["O", 0.2, 0.1313, 0.2154], ["O", 0.5347, 0.4178, 0.6403], ["O", 0.9933, 0.7665, 0.4371], ["O", 0.8612, 0.2361, 0.6247], ["Al", 0.0657, 0.8584, 0.5344], ["Al", 0.5255, 0.567, 0.5175], ["Al", 0.2964, 0.0891, 0.7318], ["Al", 0.5535, 0.866, 0.5424], ["O", 0.1695, 0.2914, 0.3878], ["O", 0.2585, 0.9229, 0.5312], ["O", 0.085, 0.4707, 0.5744], ["Al", 0.9837, 0.3852, 0.7604], ["O", 0.6819, 0.8462, 0.2187], ["Al", 0.4286, 0.5049, 0.6349], ["Al", 0.5626, 0.3482, 0.7002], ["O", 0.5246, 0.8805, 0.3088], ["Y", 0.0328, 0.5629, 0.3343], ["O", 0.8542, 0.4785, 0.6116], ["O", 0.9609, 0.5026, 0.7244], ["O", 0.2907, 0.062, 0.3067], ["Al", 0.3614, 0.8284, 0.6383], ["O", 0.9296, 0.3873, 0.8861], ["O", 0.9948, 0.7519, 0.3256], ["Al", 0.2174, 0.3509, 0.3261], ["O", 0.657, 0.9966, 0.3995], ["Al", 0.7372, 0.2848, 0.6226], ["O", 0.979, 0.7716, 0.7109], ["O", 0.76, 0.6576, 0.6178], ["O", 0.4142, 0.0281, 0.7362], ["O", 0.2257, 0.5151, 0.336], ["O", 0.7965, 0.457, 0.3463], ["O", 0.9888, 0.8792, 0.8524], ["Al", 0.4887, 0.8889, 0.4245], ["O", 0.137, 0.0227, 0.7694], ["O", 0.2559, 0.603, 0.5041], ["Al", 0.5431, 0.0432, 0.6949], ["O", 0.7293, 0.652, 0.2634], ["O", 0.8661, 0.2289, 0.7911], ["Al", 0.7731, 0.7895, 0.5754], ["O", 0.6354, 0.5002, 0.5334], ["Al", 0.2696, 0.5517, 0.5694], ["Al", 0.7247, 0.346, 0.2939], ["O", 0.7694, 0.8112, 0.7144], ["O", 0.6341, 0.297, 0.5736], ["O", 0.4654, 0.5388, 0.4556], ["O", 0.0057, 0.9417, 0.2601], ["Al", 0.1314, 0.1547, 0.4314], ["O", 0.8565, 0.4369, 0.5051], ["Al", 0.9799, 0.2819, 0.845], ["O", 0.0846, 0.4634, 0.815], ["O", 0.0745, 0.0079, 0.4958], ["O", 0.7144, 0.0404, 0.704], ["O", 0.0257, 0.3005, 0.7145], ["O", 0.5119, 0.2207, 0.485], ["Al", 0.9341, 0.5838, 0.4551], ["Al", 0.8878, 0.1246, 0.731], ["Al", 0.6254, 0.8131, 0.2808], ["O", 0.5484, 0.6531, 0.6688], ["Al", 0.5428, 0.5151, 0.2966], ["Al", 0.6838, 0.4806, 0.5958], ["O", 0.6057, 0.563, 0.362], ["O", 0.3993, 0.4985, 0.5658], ["Al", 0.9074, 0.8629, 0.4569], ["Al", 0.8939, 0.6066, 0.7427], ["O", 0.2102, 0.8569, 0.224], ["Al", 0.4455, 0.2308, 0.3146], ["O", 0.2364, 0.1685, 0.5825], ["O", 0.4825, 0.6406, 0.2907], ["O", 0.062, 0.6856, 0.5253], ["O", 0.7338, 0.806, 0.4275], ["Al", 0.7988, 0.9661, 0.38], ["O", 0.77, 0.8539, 0.3252], ["Y", 0.1814, 0.8939, 0.3743], ["Al", 0.2722, 0.7702, 0.5197], ["O", 0.0809, 0.2466, 0.2835], ["Al", 0.9606, 0.9295, 0.7287], ["O", 0.8084, 0.1083, 0.3274], ["Al", 0.0278, 0.5584, 0.8524], ["O", 0.7145, 0.5231, 0.7201], ["Al", 0.7046, 0.6535, 0.6821], ["Al", 0.6255, 0.0482, 0.3366], ["O", 0.4515, 0.8623, 0.4891], ["Al", 0.573, 0.6598, 0.4094], ["O", 0.1302, 0.6922, 0.8921], ["O", 0.9611, 0.0163, 0.4112], ["Al", 0.9663, 0.5187, 0.5556], ["Al", 0.0381, 0.0421, 0.8207], ["O", 0.9844, 0.0999, 0.5795], ["O", 0.1788, 0.7317, 0.6484], ["O", 0.886, 0.3651, 0.2732], ["Al", 0.6478, 0.8547, 0.6817], ["O", 0.5919, 0.1714, 0.3089], ["O", 0.5119, 0.2805, 0.38], ["O", 0.9351, 0.626, 0.8113], ["O", 0.7426, 0.8977, 0.6196], ["O", 0.739, 0.4948, 0.4437], ["O", 0.1533, 0.2742, 0.4838], ["O", 0.0533, 0.1813, 0.8579], ["O", 0.2447, 0.7538, 0.3404], ["Y", 0.4076, 0.1226, 0.5674], ["O", 0.0379, 0.8802, 0.6023], ["O", 0.403, 0.272, 0.7283], ["Y", 0.0573, 0.452, 0.6558], ["Y", 0.218, 0.4812, 0.4349], ["Al", 0.0924, 0.0617, 0.6286], ["O", 0.2509, 0.0973, 0.4176], ["Al", 0.9033, 0.2159, 0.2757], ["O", 0.4831, 0.8482, 0.6837], ["O", 0.6156, 0.7455, 0.538], ["O", 0.8727, 0.7916, 0.5223], ["Al", 0.187, 0.9817, 0.2534], ["H", 0.7204, 0.6859, 0.23], ["H", 0.1508, 0.7996, 0.197], ["H", 0.2821, 0.2202, 0.2082], ["H", 0.7519, 0.9448, 0.2122], ["H", 0.9323, 0.8602, 0.8825], ["H", 0.9503, 0.7169, 0.8267], ["H", 0.8812, 0.3634, 0.9186], ["H", 0.1503, 0.7861, 0.8849]]}, "definitions": "The barrier for holes is the channel's valence edge less the insulator's, and that for electrons is the insulator's conduction edge less the channel's. By our own rule, the glass's valence edge passes over one filled level for every 20 anions, which in oxides usually puts it 0.2 to 0.7 eV under the highest, and with nitrogen can put it further. Its conduction edge passes over up to as many empty levels that are spread over fewer than ten atoms.", "run_times": ["r²SCAN and HSE06 on the channel in our DFT code, 2 runs (3 to 12 atoms): 8 to 30 s each on 16 vCPUs (AMD EPYC, Intel Xeon).", "melt, quench and vibrations of the glass with PET-MAD, 6 runs (120 atoms): 1,290 to 1,602 s each on 4 vCPUs (Intel Xeon).", "r²SCAN relaxation of the glass in our DFT code, 6 runs (120 atoms): 128 to 296 s each on 16 vCPUs (AMD EPYC, Intel Xeon).", "levels of the glass in our DFT code, once with HSE06 and twice with dielectric-dependent PBE0, 6 runs (120 atoms): 147 to 430 s each on 16 vCPUs (AMD EPYC, Intel Xeon).", "melt and quench of the film with PET-MAD, 16 runs (142 atoms): 984 to 2,576 s each on 4 vCPUs (AMD EPYC, Intel Xeon).", "relaxation of the sheet on the film with PET-MAD and D3, 16 runs (178 atoms): 460 to 798 s each on 4 vCPUs (AMD EPYC, Intel Xeon).", "r²SCAN+rVV10 relaxation of the stack in our DFT code, 16 runs (178 atoms): 43 to 178 s each on 16 vCPUs (AMD EPYC, Intel Xeon)."]}